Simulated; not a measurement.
{"material": "amorphous Zr₆₁Ta₃₉ oxide", "family": "amorphous high-κ oxides", "design": {"base": "Zr", "second": "Ta", "second_percent": 39, "third": null, "third_percent": 0, "fourth": null, "fourth_percent": 0, "nitrogen": 0}, "nominal_atomic_percent": {"O": 68.7, "Ta": 12.21, "Zr": 19.09}, "method": "One cell of this glass, which learned potentials quenched from the melt and DFT then relaxed. One cell's values scatter about the glass's. Springs kept the hot anions from pairing. So fast a quench leaves more disorder than a real glass has, and the composition may really crystallise or unmix. VASP then calculated the cells in r²SCAN+rVV10 at one k-point, without spin. A cell counts as relaxed if no force is over 0.15 eV/Å. A learned potential proposes how the ions follow a strain or a field, and directions in which it slides are pinned. That can leave one cell's modulus a fifth too high. The moduli are Voigt's averages, an upper bound. Neighbours are counted within 1.32 times the cation's usual distance to its three nearest anions, and their means are over the cations. The mean bond length averages each kind of bond's median. The formation energy is from the elements' crystals and molecules, whose runs had their own cutoff and k-meshes, with no correction. The electrons' responses are plain r²SCAN's. The spectrum is of independent electrons on a finer mesh, with the empty bands raised by HSE06's shift. Tauc's line is fitted where α is 30,000 to 200,000 per cm, and no gap is given where it ends well below the cells' lowest transitions. The index is at 633 nm, from ε∞ in a finite field, with that spectrum's dispersion.", "check_against_measurements": {"summary": "Against measurements on dense films and bulk glasses of oxides and oxynitrides, this method's mean error, and its root-mean-square error in a change, were: density 1% low and 5% (45 cases); Young's modulus 18% low and 21% (29 cases); index 1% high and 3% (34 cases); dielectric constant κ 3% low and 37% (76 cases); Tauc gap 13% low and 23% (31 cases, and 1 with no value). Over amorphous materials of all sorts, they were 1% high and 2% for 50 bond lengths, and 1% high and 13% for 53 coordination numbers. No formation energy or thermal conductivity was compared.", "properties": {"density": {"bar": "met", "least_change_taken_as_resolved": "12%"}, "Young's modulus": {"bar": "missed, with an error in a change of 21% (23% among films), against a bar of 11% and 64% for predicting no change", "least_change_taken_as_resolved": "26%"}, "refractive index": {"bar": "missed, with an error in a change of 4.1% among films, against a bar of 3.5% and 19% for predicting no change", "least_change_taken_as_resolved": "7%"}, "dielectric constant κ": {"bar": "missed, with an error in a change of 37% (45% among films), against a bar of 15% and 90% for predicting no change", "least_change_taken_as_resolved": "57%"}, "Tauc gap": {"bar": "missed, with an error in a change of 23%, against a bar of 9% and 39% for predicting no change", "least_change_taken_as_resolved": "26%"}, "mean bond length": {"bar": "missed, with an error in a change of 2.7% among films, against a bar of 2% and 22% for predicting no change", "least_change_taken_as_resolved": "4%"}, "mean coordination number": {"bar": "missed, with an error in a change of 13% (15% among films), against a bar of 10% and 69% for predicting no change", "least_change_taken_as_resolved": "17%"}}}, "known_limit": "In the comparison with measurements, five of nine films with much La or Zr had a calculated κ of 1.6 to 1.8 times the measured one, though two of LaLuO₃ had a third too little. So a rise in κ that comes from adding either may not be real.", "atoms_in_the_cell": {"O": 68, "Ta": 12, "Zr": 19}, "density_g_per_cm3": 6.496, "youngs_modulus_gpa": 113.534, "mean_coordination": 6.387, "mean_bond_length_angstrom": 2.081, "formation_energy_ev_per_atom": -3.367, "bulk_modulus_gpa": 105.403, "shear_modulus_gpa": 42.99, "failures": [], "structure_from_the_learned_potential": {"cubic_cell_side_angstrom": 10.943, "positions_angstrom": {"O": [[5.691, 9.916, 10.651], [1.622, 7.611, 4.182], [0.187, 5.158, 7.296], [8.931, 6.616, 7.515], [10.892, 7.445, 9.149], [4.219, 4.766, 1.257], [10.365, 1.934, 9.54], [6.925, 8.163, 8.906], [4.204, 7.355, 6.316], [9.42, 7.525, 2.877], [2.002, 2.077, 5.454], [2.777, 10.19, 9.911], [4.226, 10.881, 1.62], [8.257, 10.669, 10.191], [1.915, 5.417, 2.401], [8.058, 4.301, 8.999], [3.822, 6.583, 3.679], [1.025, 8.751, 1.917], [4.95, 3.69, 9.15], [1.932, 3.265, 0.658], [8.99, 3.673, 6.702], [9.499, 8.475, 0.508], [2.186, 0.387, 7.515], [4.798, 9.406, 8.174], [7.991, 5.76, 4.656], [5.412, 4.25, 3.91], [3.301, 7.352, 8.986], [5.628, 6.183, 9.816], [8.052, 2.561, 10.852], [3.272, 2.717, 2.984], [5.798, 1.027, 9.111], [2.911, 1.861, 9.802], [4.884, 9.662, 3.861], [1.987, 10.876, 3.922], [8.11, 1.349, 4.924], [10.066, 4.1, 1.684], [0.083, 4.796, 9.84], [9.897, 7.468, 5.364], [0.117, 10.896, 10.896], [2.866, 4.944, 9.709], [6.619, 7.93, 0.634], [1.384, 6.836, 0.255], [0.955, 2.789, 7.784], [5.155, 1.313, 4.538], [6.101, 2.971, 6.686], [1.558, 7.527, 6.998], [8.577, 9.783, 4.695], [4.075, 8.103, 1.086], [8.923, 9.61, 7.547], [6.638, 10.546, 6.621], [8.151, 1.249, 7.886], [10.526, 0.815, 6.238], [7.551, 2.605, 2.951], [0.141, 4.189, 4.946], [8.462, 6.375, 10.471], [7.284, 10.58, 2.252], [3.096, 9.784, 6.01], [2.73, 4.713, 4.864], [0.665, 9.68, 8.629], [2.691, 5.211, 7.116], [6.659, 7.996, 5.735], [4.893, 2.245, 0.51], [10.278, 10.6, 3.092], [6.957, 7.887, 2.961], [7.658, 5.285, 1.68], [6.286, 5.595, 7.456], [0.371, 9.506, 5.7], [9.389, 1.49, 1.745]], "Ta": [[2.779, 6.638, 5.4], [7.536, 6.295, 8.771], [8.745, 0.213, 6.412], [9.391, 0.952, 10.86], [8.591, 0.437, 3.244], [1.475, 3.734, 6.163], [3.673, 3.521, 10.799], [3.762, 4.523, 3.1], [7.987, 7.647, 4.523], [8.201, 7.188, 1.229], [1.467, 0.164, 5.731], [8.3, 3.545, 1.525]], "Zr": [[0.328, 8.739, 10.782], [10.449, 8.272, 7.313], [3.696, 0.775, 3.334], [10.852, 8.782, 3.736], [0.786, 4.804, 0.831], [4.999, 8.056, 10.08], [4.493, 5.487, 8.245], [5.177, 9.338, 5.872], [1.275, 0.862, 9.216], [5.642, 9.296, 1.985], [6.869, 10.236, 8.675], [4.365, 0.513, 10.537], [1.421, 6.082, 8.802], [10.035, 3.687, 8.445], [2.718, 9.198, 7.981], [2.47, 7.352, 2.115], [9.571, 5.273, 5.779], [6.704, 2.787, 8.495], [6.403, 2.75, 4.777]]}}, "structure_relaxed_by_dft": {"cubic_cell_side_angstrom": 10.847, "positions_angstrom": {"O": [[5.8, 9.907, 10.485], [1.546, 7.59, 4.105], [10.808, 4.918, 7.382], [8.717, 6.622, 7.384], [10.686, 7.273, 9.032], [4.337, 4.771, 1.319], [10.62, 1.831, 9.893], [6.918, 8.185, 8.781], [4.103, 6.979, 6.37], [9.352, 7.51, 2.836], [2.034, 2.063, 5.346], [3.044, 10.096, 9.657], [4.158, 0.022, 1.49], [8.472, 10.745, 10.351], [2.008, 5.396, 2.408], [7.941, 4.277, 9.062], [3.789, 6.522, 3.682], [1.025, 8.673, 1.872], [4.889, 3.671, 8.983], [2.161, 3.206, 0.935], [8.548, 3.577, 6.787], [9.401, 8.368, 0.418], [2.1, 0.299, 7.37], [4.752, 9.295, 7.86], [7.823, 5.741, 4.612], [5.4, 4.461, 4.035], [3.166, 7.292, 8.862], [5.506, 6.235, 9.569], [8.54, 2.608, 0.048], [3.953, 2.507, 3.283], [5.967, 1.12, 8.93], [2.959, 1.911, 9.756], [4.512, 9.343, 3.565], [1.625, 10.726, 3.74], [7.788, 1.403, 4.907], [10.065, 4.324, 1.958], [0.078, 4.561, 9.872], [9.759, 7.449, 5.287], [0.506, 10.66, 0.102], [2.837, 4.901, 9.66], [6.478, 7.801, 0.535], [1.337, 6.699, 0.261], [0.754, 2.55, 7.706], [5.01, 0.632, 4.76], [5.709, 2.816, 6.343], [1.432, 7.354, 6.864], [8.741, 9.89, 4.525], [3.976, 8.099, 0.905], [8.999, 9.741, 7.534], [6.785, 10.618, 6.719], [8.4, 1.464, 7.985], [10.389, 0.998, 5.803], [7.252, 2.574, 2.848], [10.779, 4.06, 4.993], [8.385, 6.331, 10.328], [6.916, 10.739, 2.301], [3.057, 9.644, 5.783], [2.563, 4.616, 4.78], [0.746, 9.48, 8.637], [2.474, 5.01, 7.08], [6.573, 8.224, 5.508], [5.082, 2.328, 0.445], [9.736, 10.352, 2.248], [6.973, 7.961, 2.83], [7.61, 5.29, 1.67], [6.26, 5.246, 7.411], [0.314, 9.456, 5.698], [9.487, 1.822, 2.19]], "Ta": [[2.651, 6.515, 5.335], [7.399, 6.237, 8.73], [8.634, 0.455, 6.385], [9.727, 0.805, 0.461], [8.354, 0.518, 3.212], [1.298, 3.611, 6.175], [3.779, 3.562, 10.737], [3.795, 4.474, 3.131], [7.946, 7.578, 4.445], [8.105, 7.145, 1.205], [1.333, 0.237, 5.622], [8.363, 3.559, 1.646]], "Zr": [[0.36, 8.541, 10.653], [10.292, 8.196, 7.22], [3.571, 0.385, 3.318], [10.739, 8.857, 3.607], [0.851, 4.69, 0.928], [4.894, 8.134, 9.821], [4.353, 5.464, 8.058], [5.172, 9.629, 5.796], [1.417, 0.745, 9.214], [5.564, 9.195, 1.833], [7.154, 10.25, 8.812], [4.518, 0.648, 10.339], [1.276, 5.914, 8.755], [9.793, 3.362, 8.672], [2.677, 9.05, 7.74], [2.51, 7.331, 2.129], [9.268, 5.111, 5.886], [6.62, 2.98, 8.043], [5.859, 2.515, 4.446]]}}, "run_times": ["melt and quench on the learned potential PET-MAD-S 1.6 (with VASP's single points, to correct its pressure), 6 runs (99 atoms): 3,166 to 7,457 s each on 4 vCPUs (AMD EPYC, Intel Xeon).", "r²SCAN+rVV10 relaxation in VASP, 6 runs (99 atoms): 291 to 1,037 s each on 16 vCPUs (AMD EPYC, Intel Xeon).", "r²SCAN response to a field in VASP, 4 runs (99 atoms): 1,394 to 2,929 s each on 16 vCPUs (AMD EPYC, Intel Xeon).", "r²SCAN+rVV10 force constants in VASP, 4 runs (99 atoms): 542 to 751 s each on 16 vCPUs (AMD EPYC, Intel Xeon).", "r²SCAN+rVV10 elastic constants in VASP, 6 runs (99 atoms): 784 to 1,230 s each on 16 vCPUs (AMD EPYC, Intel Xeon).", "HSE06 levels in VASP, 4 runs (99 atoms): 183 to 416 s each on 16 vCPUs (AMD EPYC, Intel Xeon).", "r²SCAN optical spectrum in VASP, 4 runs (99 atoms): 504 to 885 s each on 16 vCPUs (AMD EPYC, Intel Xeon)."]}